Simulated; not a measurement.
{"formula": "Ca2IrCuAl", "space_group": "Imm2", "property": "orbital make-up of the electronic states", "method": {"name": "r²SCAN, with Löwdin's projections of the states", "program": "our DFT code", "known_error": "In our tests on 61 crystals, our DFT code and VASP agreed within 0.05 eV on a centre and 1 point on a share nine times in ten, but another choice of orbitals often changes a share by 10 to 60% of itself, and typically moves a centre by 0.1 eV, or by 0.3 for an early metal's d and 0.7 for a metal's p."}, "notes": ["Our DFT code projects the states on free atoms' orbitals, made orthogonal by Löwdin's method, and our own script averages over energy, so counts and shares are approximate.", "A shell's centre is the mean energy of the middle 80% of its filled states, over all its element's atoms, and its marks are the means around their 10% and 90% points. Its count includes its share of the bonds, so a formally empty shell has one too.", "Energies are from the Fermi level, and states are counted down to −12 eV, or −17 for Al 3p. A shell may have gaps between its marks, so its centre is a mean and needn't be a level. Weight in a distant band can pull a mark far out, and the centre too.", "Densities of states are of both spins, and are converged to about 5%, except beside narrow peaks and in dips. Those at the Fermi level are averaged over about 0.1 eV, so beside a steep edge they take in its tail.", "The rest of the states lies in shells that aren't named, such as most elements' outer s, or in no orbital, as between the atoms. Most metals' empty p shells aren't projected on, so their neighbours' counts and shares take in part of that weight.", "The empty d shell of Ca is projected on for the shares, and not for the counts.", "The d shell of Ca is wide enough to take in part of the neighbours' states, so its weight at the Fermi level can be too high.", "These states are calculated without spin–orbit coupling, which would split Ir 5d."], "structure": {"cell": {"a": 4.172, "b": 9.072, "c": 5.462}, "sites": [["Ca", "4d", 0, 0.3041, 0], ["Ir", "2a", 0, 0, 0.2515], ["Cu", "2a", 0, 0, 0.7408], ["Al", "2b", 0, 0.5, 0.5156]], "relaxed_in": "r²SCAN", "starting_structure": "a calculated one from the Open Quantum Materials Database"}, "values": {"filled_shells": {"Ir 5d": {"electrons_per_atom": 8.5, "centre_eV": -2.42, "lower_mark_eV": -3.9, "upper_mark_eV": -1.3}, "Cu 3d": {"electrons_per_atom": 9.8, "centre_eV": -3.22, "lower_mark_eV": -3.7, "upper_mark_eV": -2.3}, "Al 3p": {"electrons_per_atom": 2.7, "centre_eV": -2.75, "lower_mark_eV": -4.9, "upper_mark_eV": -0.4}}, "states_at_the_fermi_level_per_eV_per_atom": 0.43, "mean_states_per_eV_per_atom_in_ranges_from_the_fermi_level": {"−1.5 to 0 eV": 0.44, "−0.3 to 0 eV": 0.42, "0 to 0.3 eV": 0.44, "0 to 1.5 eV": 0.54}, "shares_at_the_fermi_level_percent": {"Al 3p": 30, "Ca 3d": 24, "Ir 5d": 17, "Cu 3d": 3, "the rest": 26}, "states_at_the_fermi_level_per_eV_per_atom_of_its_element": {"Ca 3d": 0.26, "Ir 5d": 0.36, "Cu 3d": 0.068, "Al 3p": 0.66}}, "ground_state": {"method": "r²SCAN", "program": "our DFT code", "energy_above_hull_meV_per_atom": 10, "magnetic_order": "none"}, "notes_on_the_results": {"notes": ["Within 1.5 eV of the Fermi level the density of states, per eV and atom and averaged over about 0.1 eV, is highest (0.78) at the upper end of that range. Within 1.5 eV of the Fermi level it is lowest (0.37) at −1.25 eV."]}, "run_times": {"this_property": ["Our DFT code, r²SCAN single point with density of states, 2 runs (5 atoms, 9×9×9 k-mesh, 17×17×17 k-mesh for the density of states): 25 to 27 s each on 16 vCPUs (AMD EPYC).", "Of these, the runs added for the analysis of the shells (methods run: r²SCAN) used 7.2 vCPU-minutes.", "Of these, the runs added for the analysis of the Fermi level (methods run: r²SCAN) used 6.7 vCPU-minutes.", "A calculation may also rest on runs that weren't added for it."]}}